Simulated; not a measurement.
{"formula": "LaMnCoGe2", "space_group": "I-4m2", "property": "relaxed structure and formation energy", "method": {"name": "r²SCAN", "program": "dft", "known_error": "On magnetic metals in our tests, it missed measured formation enthalpies by 0.08 eV per atom and volumes by 2% on average. Its competing phases and elements may have used any of our builds. Put on one zero, their energies agreed within 0.13 meV per atom in nine of ten, but about one magnetic run in fifty ended in another state."}, "notes": ["A learned potential took the relaxation's first steps, and DFT finished it. No distortion of lower symmetry was looked for, except any that an order of spins or orbitals brings, so the crystal may be unstable against one.", "The hull is built from a list of measured and predicted phases of these elements, in the same method. Most of those were relaxed by a learned potential and then loosely by DFT, which in a few left the potential's cell as it was.", "In our tests the cohesive energies of 22 transition metals missed by 0.4 eV per atom on average, and a compound carries its elements' errors in proportion.", "Our list of phases has no other structure of this formula, so none was compared.", "r²SCAN puts the magnetic metals Cr, Fe and Co too low in energy beside many of their compounds, so one that has been made can seem unstable, most of all where that element is among its competing phases. In our tests, the formation energies of CoSb, Co₂P, Zr₂Co, HfCo₂, FeGe, FeSi and Cr₃Si lay about 0.1 to 0.2 eV per atom above measured ones, but those of Pt's alloys with Cr or Fe (CrPt₃, FePt, FePt₃ and Fe₃Pt) lay about as far below.", "r²SCAN can give a metal moments that are too large, or that the real one lacks, and can choose the wrong order."], "caution": "Some of these results are doubtful; see the notes after them.", "structure": {"cell": {"a": 4.168, "c": 10.612}, "sites": [["La", "2a", 0, 0, 0], ["Mn", "2c", 0, 0.5, 0.25], ["Co", "2d", 0, 0.5, 0.75], ["Ge", "4e", 0, 0, 0.3745]], "relaxed_in": "r²SCAN", "before_relaxation": {"source": "a calculated one from the Open Quantum Materials Database", "space_group": "I-4m2", "cell": {"a": 4.108, "c": 10.619}, "sites": [["La", "2a", 0, 0, 0], ["Mn", "2c", 0, 0.5, 0.25], ["Co", "2d", 0, 0.5, 0.75], ["Ge", "4e", 0, 0, 0.3704]]}}, "values": {"formation_energy_eV_per_atom": -0.583, "energy_above_hull_meV_per_atom": 15, "cohesive_energy_eV_per_atom": 4.51, "band_gap_eV": 0.0, "states_at_fermi_level_per_eV_per_atom": 0.17, "unenhanced_sommerfeld_coefficient_mJ_per_K2_per_mol_of_atoms": 0.39, "density_g_per_cm3": 7.17, "volume_Å3_per_atom": 18.43, "magnetic_order": "antiferromagnetic", "kind_of_order_is_decided_in_this_method": true, "net_moment_μB_per_formula_unit": 0.0, "dimensions_of_bonding": 3, "is_polar": false, "nearest_neighbours_Å": {"Co–Ge": 2.47, "Mn–Ge": 2.47, "La–Ge": 3.23}, "neighbours": {"La": "8 Ge at 3.23 Å, 4 Mn at 3.37 Å and 4 Co at 3.37 Å", "Mn": "4 Ge at 2.47 Å, 4 Co at 2.95 Å and 4 La at 3.37 Å", "Co": "4 Ge at 2.47 Å, 4 Mn at 2.95 Å and 4 La at 3.37 Å", "Ge": "2 Mn at 2.47 Å, 2 Co at 2.47 Å, 1 Ge at 2.66 Å and 4 La at 3.23 Å"}, "lowest_mixture_of_other_formulas": [{"formula": "La3Mn4Co2Ge6", "space_group": "I4/mmm", "share_of_atoms": 0.75, "formation_energy_eV_per_atom": -0.618, "structure_is_from": "our own calculations"}, {"formula": "LaCo2Ge2", "space_group": "I4/mmm", "share_of_atoms": 0.25, "formation_energy_eV_per_atom": -0.537, "structure_is_from": "the Materials Project"}], "energy_above_that_mixture_meV_per_atom": 15}, "notes_on_the_results": {"notes": ["The states at the Fermi level are averaged over about 0.1 eV. Its bands overlap so little that this average may be what gives it most of them, so they and the Sommerfeld coefficient are only rough.", "The formation energy is relative to double hcp La, antiferromagnetic δ-Mn (lower in r²SCAN than its usual form), ferromagnetic fcc Co (lower in r²SCAN than its usual form) and diamond Ge.", "Any gap is under 0.05 eV, as the valence and conduction bands touch or nearly do."]}, "run_times": {"relaxation_and_ground_state": ["The learned potential PET-OMat, first guess at the structure, which DFT may not use (5 atoms): 11 s on 4 vCPUs (AMD EPYC).", "r²SCAN single point (5 atoms, 128 k-points, spin-polarised): 89 s on 4 vCPUs (AMD EPYC).", "r²SCAN relaxation, 3 runs (spin-polarised): from 13 s (5 atoms, 512 k-points, 6 steps) to 37 s (10 atoms, 240 k-points, 8 steps) on 16 vCPUs, summing to 65 s.", "r²SCAN single point, 8 runs (spin-polarised): from 15 s (5 atoms, 512 k-points, light settings) to 34 s (5 atoms, 972 k-points) on 4 vCPUs, summing to 3.2 min.", "r²SCAN single point, 4 runs (spin-polarised): from 12 s (10 atoms, 288 k-points, light settings) to 21 s (10 atoms, 486 k-points) on 16 vCPUs (AMD EPYC), summing to 74 s.", "r²SCAN single point with band energies, 3 runs (10 atoms, 486 k-points, spin-polarised): from 17 s (bands at 37 k-points) to 71 s (bands at 379 k-points) on 16 vCPUs (AMD EPYC), summing to 1.9 min.", "Together these used 88 vCPU-minutes."]}}